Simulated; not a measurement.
{"material": "Pmmn Cu₃Sn(001) on P6/mmm CoSn(10-10)", "family": "joints between two conductors", "design": {"substrate": "CoSn", "film": "Cu3Sn", "fit": 1}, "method": "One abrupt interface between two stoichiometric slabs in vacuum, at 0 K, with the film strained to the substrate. Indices are on the axes of each space group's standard setting. Each crystal was relaxed beforehand in r²SCAN+rVV10 in VASP. The learned potential PET-MAD ranked its faces and endings, and with D3 chose the arrangement, and but for magnetic metals and some other magnets set the film's thinning and inner displacements and each slab's far face, which DFT holds as they are. r²SCAN+rVV10 in our DFT code (PAW, 480 eV, dipole correction) relaxed up to 6 Å on each side of the interface, and the same atoms of each slab alone, for up to three pairs of endings. The values are those of the pair with the highest work of separation less the cost of its two cuts, which is the potential's less what the bare slabs gain in DFT.", "check_against_measurements": {"summary": "The works were compared with published values for 30 pairs. The 6 pairs of solid elements, whose values rest on estimated surface energies, were 0.27 J/m² off (root mean square), but the 24 of a metal on a carbide, nitride or boride, mostly measured as liquid drops and then raised by 28% (the median by which the solid metals' calculated surface energies exceed their liquids' measured surface tensions), were 1.3 J/m² too high on average, and their differences hardly beat predicting none (1.15 against 1.26 J/m²). The work functions of 41 faces, nearly all of elements, were 0.31 eV off, and 0.11 eV too low on average. Works between other compounds, and the distance, are unchecked. About a fifth of the library was added after this comparison: most of its magnets, ordered alloys and semimetals, every crystal of over 24 atoms, and those with Pr, Nd or a noble gas.", "properties": {"work of separation": {"bar": "missed, with an error in a change of 1.18 J/m², against a bar of 0.45 and 1.44 for predicting no change", "least_change_taken_as_resolved": "1.45 J/m²"}, "contact potential": {"bar": "missed, with an error in a change of 0.41 eV, against a bar of 0.30 and 0.82 for predicting no change", "least_change_taken_as_resolved": "0.45 eV"}}}, "warnings": ["CoSn is taken to have no magnetic order, and so has no spin here, whether or not r²SCAN would give it a moment.", "Nothing tests how far the two crystals would react in time, or whether this interface could be grown. Other faces, endings or oxygen contents can give very different values."], "substrate": {"formula": "CoSn", "space_group": "P6/mmm", "lattice_lengths_A": [5.231, 5.231, 4.174], "face": "(10-10)", "cells_in_the_ending": 1, "outer_planes_before_relaxing": "Sn, Co₂ at 0.8 Å, Sn at 1.5 Å", "on_the_relaxed_bare_face": "each element's outermost atom lies at a depth of 0.0 Å for Sn and 0.9 Å for Co", "bare_work_function_eV": 4.32}, "film": {"formula": "Cu3Sn", "space_group": "Pmmn", "lattice_lengths_A": [4.282, 5.459, 4.757], "face": "(001)", "cells_in_the_ending": 1, "outer_planes_before_relaxing": "CuSn, Cu₂ at 0.9 Å, Cu₂ at 2.4 Å", "on_the_relaxed_bare_face": "each element's outermost atom lies at a depth of 0.0 Å for Sn and 0.4 Å for Cu", "note": "The lattice lengths are the unstrained crystal's, and the bare levels the strained film's.", "bare_work_function_eV": 4.66}, "fit": "1 cell of Cu₃Sn(001) on 1 of CoSn(10-10), with [100] along [0001], in 21.8 Å² and 42 atoms; the film is strained by −2.5% and −4.2% in the plane and +4.3% along its normal", "values": {"work_of_separation_J_per_m2": 2.59, "shortest_distance_across_A": 2.59, "contact_potential_eV": 0.34}, "standard_errors": {"work_of_separation_J_per_m2": 0.02, "contact_potential_eV": 0.02, "shortest_distance_across_A": 0.02}, "definitions": {"work_of_separation_J_per_m2": "The energy to part the interface into two relaxed slabs, with the film still strained.", "shortest_distance_across_A": "The shortest distance between an atom of the substrate and one of the film.", "contact_potential_eV": "The film's work function less the substrate's, on the bare faces that join.", "standard_errors": "Rough allowances for tied endings, a field in a slab, charge in r²SCAN's bands or a semimetal's gap on the k-mesh. They aren't statistical, and leave out the method's own error."}, "search": ["the learned potential PET-MAD, with D3's dispersion, relaxed 32 placings of 2 pairs of endings, and has a work of separation of 2.81 J/m² for this one", "CoSn ends, before relaxing and in one cell of its face, in Sn, Co₂ at 0.8 Å, Sn at 1.5 Å", "Cu₃Sn ends, before relaxing and in one cell of its face, in CuSn, Cu₂ at 0.9 Å, Cu₂ at 2.4 Å"], "other_endings": ["in the same DFT with CoSn ending in CoSn, Sn at 1.5 Å, Co₂ at 2.3 Å, which ranks 0.06 J/m² behind: contact potential +0.30 eV and work of separation 2.54 J/m², with a bare work function of 4.37 eV for CoSn and Sn–Co nearest across (its joined cell's furthest atom, of Sn, moved 0.09 Å)", "another pair of endings ties with the first, in this ranking or in the potential's alone, so its values could have come first"], "bonding": "shortest distance across 2.59 Å (Sn–Co, the film's atom first); contacts within 1.17 times their covalent radii and 0.7 Å of both atoms' shortest: Sn–Co 9.2 per nm² at 2.59 Å, Cu–Sn 18.3 per nm² at 2.64–2.80 Å, Cu–Co 9.2 per nm² at 2.77 Å", "structure": {"cell_A": [[4.174, 0.0, 0.0], [0.0, 5.231, 0.0], [0.0, 0.0, 40.32]], "symbols": "Co Sn Sn Co Co Sn Co Sn Sn Co Co Sn Co Sn Sn Co Co Sn Sn Cu Cu Cu Cu Cu Cu Sn Sn Cu Cu Cu Cu Cu Cu Sn Sn Cu Cu Cu Cu Cu Cu Sn", "substrate_atoms": 18, "positions_from_the_learned_potential_A": [[4.17, 0.0, 6.76], [0.0, 2.62, 6.74], [2.08, 0.0, 8.06], [4.17, 1.28, 8.98], [4.17, 3.95, 8.98], [2.09, 2.62, 9.68], [0.0, 2.62, 11.21], [0.0, 0.0, 11.22], [2.09, 2.62, 12.71], [0.0, 3.92, 13.47], [0.0, 1.31, 13.47], [2.09, 0.0, 14.22], [0.0, 0.0, 15.73], [0.0, 2.61, 15.71], [2.09, 5.23, 17.24], [0.0, 1.32, 17.97], [0.0, 3.9, 17.96], [2.09, 2.61, 18.79], [2.09, 2.59, 33.58], [2.09, 5.21, 33.17], [0.0, 3.93, 32.54], [0.0, 1.26, 32.54], [2.09, 3.87, 31.05], [2.09, 1.32, 31.04], [0.0, 2.59, 30.39], [0.0, 5.21, 30.05], [2.09, 2.6, 28.61], [2.09, 5.21, 28.32], [0.0, 3.92, 27.62], [0.0, 1.27, 27.62], [2.09, 3.89, 26.11], [2.09, 1.31, 26.11], [0.0, 2.6, 25.45], [0.0, 5.21, 25.13], [2.09, 2.61, 23.7], [2.09, 5.22, 23.42], [0.0, 3.92, 22.67], [0.0, 1.29, 22.68], [2.09, 3.91, 21.25], [2.09, 1.31, 21.25], [0.0, 2.61, 20.43], [0.0, 5.23, 20.19]], "relaxed_positions_A": [[4.17, 0.0, 6.76], [0.0, 2.62, 6.74], [2.08, 0.0, 8.06], [4.17, 1.28, 8.98], [4.17, 3.95, 8.98], [2.09, 2.62, 9.68], [0.0, 2.62, 11.21], [0.0, 0.0, 11.22], [2.09, 2.62, 12.71], [0.0, 3.92, 13.47], [0.0, 1.31, 13.47], [2.09, -0.0, 14.22], [0.0, -0.0, 15.74], [0.0, 2.61, 15.69], [2.09, 5.23, 17.24], [0.0, 1.33, 17.95], [0.0, 3.89, 17.95], [2.09, 2.61, 18.78], [2.09, 2.6, 33.69], [2.09, 5.22, 33.28], [0.0, 3.94, 32.65], [0.0, 1.27, 32.65], [2.09, 3.88, 31.15], [2.09, 1.33, 31.15], [0.0, 2.61, 30.5], [0.0, 5.22, 30.15], [2.09, 2.61, 28.71], [2.09, 5.22, 28.42], [0.0, 3.93, 27.72], [0.0, 1.28, 27.72], [2.09, 3.9, 26.22], [2.09, 1.32, 26.22], [0.0, 2.61, 25.56], [0.0, 5.22, 25.17], [2.09, 2.61, 23.78], [2.09, 5.22, 23.41], [0.0, 3.92, 22.67], [0.0, 1.3, 22.67], [2.09, 3.89, 21.27], [2.09, 1.33, 21.27], [0.0, 2.61, 20.4], [0.0, 5.23, 20.16]], "largest_force_eV_per_A": 0.035}, "run_times": ["structure search with the learned potential PET-MAD and D3 (42 atoms): 96 s on 16 vCPUs (Intel Xeon).", "r²SCAN+rVV10 relaxation of a slab in our DFT code, 5 runs (18 to 42 atoms): 37 to 194 s each on 16 vCPUs (AMD EPYC, Intel Xeon).", "r²SCAN+rVV10 single point of a slab in our DFT code, 5 runs (18 to 42 atoms): 29 to 91 s each on 16 vCPUs (Intel Xeon)."]}